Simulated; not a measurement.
{"formula": "ZnCoSi2O6", "space_group": "C2/c", "property": "magnetic ordering temperature, exchange couplings and magnons", "method": {"name": "r²SCAN+U (U = 2.3 eV on Co) fit to collinear orders' energies, with a classical Monte Carlo", "program": "The DFT code and UppASD 6.0.2", "known_error": "On oxides and fluorides with a U it was mostly too low, and came within a quarter of the measured ordering temperature for 7 of 9 in our first test but only 1 of 11 in a second, where it gave 0.1 to 2 times the measured one, and it was far too high for a ferromagnetic iodide."}, "notes": ["The couplings are from the energies of collinear orders, with the relaxed crystal held. 15 runs were made, in cells of up to 40 atoms. The k-meshes have 24 to 45 points.", "The magnons are from linear spin-wave theory without anisotropy.", "The Curie–Weiss temperature is much rougher than an ordering temperature, and can have the wrong sign where couplings compete.", "A coupling's neighbours are the number of such pairs that an atom of its first site has, on average.", "With the same couplings, quantum spins S would have mean-field and Curie–Weiss temperatures (S + 1)/S times as large as these classical ones.", "With a U the couplings and magnons may still be too strong. Classical spins order too low, which can hide that in the temperature.", "The remaining notes are on the crystal's structure and ground state.", "In our tests on oxides, the gap in r²SCAN with a U missed measured ones by 0.5 eV on average, and was about as often too wide as too narrow.", "r²SCAN+U can choose the wrong magnetic order, or give one to a crystal that really has none."], "structure": {"cell": {"a": 9.753, "b": 9.132, "c": 5.304, "beta": 111.01}, "sites": [["Zn", "4e", 0, 0.2357, 0.25], ["Co", "4e", 0, 0.8981, 0.25], ["Si", "8f", 0.1961, 0.4154, 0.7298], ["O", "8f", 0.1201, 0.259, 0.6241], ["O", "8f", 0.1246, 0.084, 0.1514], ["O", "8f", 0.1427, 0.4732, 0.9709]], "relaxed_in": "r²SCAN+U (U = 2.3 eV on Co)", "starting_structure": "a calculated one from the Materials Project"}, "values": {"neel_temperature_K": 6.8, "mean_field_temperature_K": 12, "curie_weiss_temperature_K": 5.7, "model_keeps_the_order": true, "magnon_bandwidth_meV": 3.5, "fastest_magnon_speed_km_per_s": 0.38, "mean_spins_with_what_they_induce_μB": {"Co": 3.0}, "chief_couplings": [{"pair": "Co–Co", "distance_Å": 3.24, "neighbours": 2, "spins": "parallel", "J_meV": 1.13}, {"pair": "Co–Co", "distance_Å": 5.3, "neighbours": 2, "spins": "parallel", "J_meV": 0.01}, {"pair": "Co–Co", "distance_Å": 5.37, "neighbours": 2, "spins": "opposed", "J_meV": -0.28}, {"pair": "Co–Co", "distance_Å": 6.68, "neighbours": 4, "spins": "opposed", "J_meV": -0.06}]}, "ground_state": {"method": "r²SCAN+U", "program": "dft", "energy_above_hull_meV_per_atom": 12, "magnetic_order": "antiferromagnetic"}, "notes_on_the_results": {"notes": ["They are fitted to E = −Σ J e·e over pairs of unit vectors, so a positive J favours parallel spins. There are 6 couplings, out to 7.4 Å, which take in those of longer bonds. Of the couplings, 2 are too small to tell from none, and taken as none. The fit misses the energies by 0.01 meV per spin, where those energies span 2.8 meV per spin.", "All of one atom's couplings add up to: Co +3.07 meV. In such a sum each counts as positive where it favours this order. In the model, parallel spins lie 0.79 meV per spin above this order, with the structure held.", "In the model this order is stable against every small turn, so no spiral, canting or other order lies lower."]}, "run_times": {"this_property": ["r²SCAN+U single point, 13 runs (40 atoms, spin-polarised): from 21 s to 48 s (both of those: 24 k-points) on 16 vCPUs, summing to 7.7 min.", "r²SCAN+U single point, 2 runs (20 atoms, 45 k-points, spin-polarised): 38 to 58 s each on 4 vCPUs (AMD EPYC).", "UppASD, classical Heisenberg Monte Carlo temperature scan with the model's ground state and spin waves (4 spins and 20 couplings per cell, supercells of some thousands of spins): 16 s on 16 vCPUs (Intel Xeon).", "Together these used 2.2 vCPU-hours."]}}